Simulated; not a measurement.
{"formula": "NaTl2Al3F12", "space_group": "R-3m", "property": "spin–orbit splittings at the band edges", "method": {"name": "r²SCAN with spin–orbit coupling", "program": "dft", "known_error": "In our tests on 11 semiconductors with no atom heavier than tellurium, r²SCAN's split-off energies were typically 5% under the measured ones (in Carrier and Wei, arXiv:cond-mat/0403409), while its gaps are usually too narrow, and its spin splittings have had only one test against measurement (Sakano et al., arXiv:1205.3005)."}, "notes": ["The bands, and so the gap, were made self-consistent with spin–orbit coupling, with no atom moved.", "The crystal has an inversion, which with time reversal keeps every level twofold, so no band's spins are split.", "Coordinates of k are in the reciprocal axes of the conventional cell.", "The remaining notes are on the crystal's structure and ground state.", "Without spin–orbit coupling, the gap in r²SCAN of a halide of Tl or Pb is typically about 10% too narrow.", "With spin–orbit coupling a gap in r²SCAN is usually too narrow, so it needn't be nearer the real one than the gap without."], "structure": {"cell": {"a": 7.006, "c": 17.501}, "sites": [["Na", "3a", 0, 0, 0], ["Tl", "6c", 0, 0, 0.3675], ["Al", "9d", 0.5, 0, 0.5], ["F", "18h", 0.124, 0.876, 0.1668], ["F", "18h", 0.1658, 0.8342, 0.9345]], "relaxed_in": "r²SCAN", "starting_structure": "a calculated one from the Alexandria database"}, "values": {"r²SCAN_gap_without_the_coupling_eV": 6.2, "r²SCAN_gap_with_the_coupling_eV": 5.83, "valence_top_at": "near k = (0.38, 0, 0.88)", "conduction_bottom_at": "near k = (0.32, 0.32, 0)", "valence_spin_splitting_meV": 0, "valence_spin_splitting_coefficient_α_eV_Å": 0, "conduction_spin_splitting_meV": 0, "conduction_spin_splitting_coefficient_α_eV_Å": 0}, "ground_state": {"method": "r²SCAN", "program": "dft", "energy_above_hull_meV_per_atom": 0, "magnetic_order": "none"}, "notes_on_the_results": {"notes": ["Without the coupling, neither edge is a threefold level that lies clear of the other bands, so no split-off energy is given."]}, "run_times": {"this_property": ["r²SCAN+SOC single point with band energies (18 atoms, 50 k-points, with a search for the band edges over many further k-points): 14 s on 16 vCPUs (Intel Xeon)."]}}